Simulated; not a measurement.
{"formula": "MnPtI6", "space_group": "P-31m", "property": "refractive index and optical absorption", "method": {"name": "r²SCAN+U+rVV10 by independent particles, moved to HSE06's gap, without excitons, local fields, phonons or spin–orbit coupling", "program": "dft", "known_error": "We have no test on magnets, and in our tests on 54 other crystals with direct gaps over 1.2 eV, it missed the refractive index measured below the gap by 3% on average."}, "notes": ["Spin–orbit coupling, which is left out, narrows the band gap by an estimated 0.28 eV, and may move the onsets by as much.", "The onsets share the error of HSE06's gap. In our tests on 44 magnetic insulators of 3d metals, HSE06 missed the measured gap, mostly an edge of absorption, by 0.7 eV on average, and was usually too wide.", "The remaining notes are on the crystal's structure and ground state.", "In our tests on five chlorides and bromides, the gap in r²SCAN with a U was up to 1.5 eV too narrow.", "With spin–orbit coupling a gap in r²SCAN+U+rVV10 is usually too narrow, so it needn't be nearer the real one than the gap without.", "r²SCAN+U+rVV10 can choose the wrong magnetic order, or give one to a crystal that really has none."], "caution": "Some of these results are doubtful; see the notes after them.", "structure": {"cell": {"a": 6.979, "c": 6.906}, "sites": [["Mn", "1a", 0, 0, 0], ["Pt", "1b", 0, 0, 0.5], ["I", "6k", 0.3135, 0, 0.2709]], "relaxed_in": "r²SCAN+U+rVV10 (U = 1.7 eV on Mn)", "starting_structure": "a calculated one from the Alexandria database"}, "values": {"refractive_index_at_long_wavelengths": 2.6, "electronic_permittivity": 6.76, "refractive_index_at_589_nm": 3.1, "refractive_index_at_589_nm_by_polarisation": {"across c": 3.17, "along c": 2.96}, "birefringence_at_long_wavelengths": 0.01, "birefringence_at_589_nm": 0.21, "abbe_number": null, "onset_of_direct_absorption_at_1_per_μm_eV": 1.77, "onset_above_band_gap_eV": 0.22, "onset_of_direct_absorption_at_10_per_μm_eV": 1.87, "direct_absorption_at_589_nm_per_μm": 16, "efficiency_of_an_ideal_solar_cell_0.5_μm_thick_by_direct_absorption_percent": 23.7}, "ground_state": {"method": "r²SCAN+U+rVV10", "program": "dft", "energy_above_hull_meV_per_atom": 36, "magnetic_order": "antiferromagnetic"}, "notes_on_the_results": {"notes": ["Every transition is moved up by 0.63 eV, which makes the least direct gap 1.69 eV, as in HSE06. The band gap in HSE06 is 1.55 eV, and without phonons nothing is absorbed between the two.", "The transition across r²SCAN+U+rVV10's least direct gap is forbidden or nearly so: its Kane energy 2|p|²/m is under 0.01 eV. The first transition at that point whose mean Kane energy is 1 eV or more lies 1.18 eV higher.", "The polarisations' onsets lie close together: their spread, from where one reaches 1 per μm to where all do, is 0.01 eV.", "Up to 9 eV, the mean ε₂, smoothed by 0.1 eV, has peaks of 9.6 at 2.6 eV, 3.9 at 3.6 eV, 6.3 at 4.7 eV and 6.0 at 7.6 eV.", "Light of 589 nm lies above the direct gap, so the index there is the real part of a complex one, which we haven't tested and which can change fast with the wavelength. The mean index rises by 0.0396 from 656 to 486 nm, for an Abbe number of 53.0, which doesn't count, since the crystal absorbs at or near those wavelengths.", "Sunlight (AM1.5G) offers 27.3 mA/cm² above the band gap of 1.55 eV, of which a film 500 nm thick on a mirror, with no reflection at its front, absorbs 20.7 by direct transitions. With only the radiative loss of a perfect absorber with that gap, a film's efficiency would be 23.7%.", "In a magnet one shift for all transitions is crude, and those within an ion's own shell, which colour many such crystals, are missing. Local fields would lower the index and the absorption most for light polarised perpendicular to its chains. If p, d or f levels of Pt and I form a band edge, spin–orbit coupling mixes them, which can brighten a weak or forbidden transition, though not one that parity forbids.", "The remaining notes are on the crystal's structure and ground state.", "The ground state's band edges weren't searched for again with spin–orbit coupling, so its gap with that may be too wide."]}, "run_times": {"this_property": ["HSE06 single point with band energies (16 atoms, 18 k-points, bands at 3 k-points, spin-polarised): 74 s on 32 vCPUs (Intel Xeon).", "r²SCAN+U+rVV10 single point with independent-particle optics (16 atoms, 75 k-points, 254 bands, k·p interpolation between the k-points, spin-polarised): 2.2 min on 16 vCPUs (Intel Xeon).", "r²SCAN+U+rVV10 single point with independent-particle optics (16 atoms, 75 k-points, 1 k-point for the optics, 48 empty bands, spin-polarised): 66 s on 16 vCPUs (Intel Xeon).", "Together these used 93 vCPU-minutes."]}}